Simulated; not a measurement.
{"subject": "A step of wet etching: the Ge–Si bond of GeH(OH)₂–SiH₃, attacked in water by NH₂O⁻, with 3 further water molecules", "context": "The cluster is a free molecule that stands for one site of SiGe, with no lattice to hold it. The etchant is met in alkalis with hydroxylamine. Clusters and etchants are crossed systematically, so this needn't be a workable etch, and one step's rate isn't a film's etch rate.", "cluster_smiles": "[OH][GeH:1]([OH])[SiH3:2]", "etchant_smiles": "[O-:3]N", "numbered_atoms": "1 is the centre, 2 leaves it, and 3 or an atom like it attacks. Protons on N, O, S and halogens are free to move, so the names are of the starting forms.", "total_charge": -1, "method": {"search": "A learned potential (OrbMol-v2), with a correction for the solvent that we fitted to DFT, searched at random for the complexes, intermediates and saddles, with protons passing directly or by way of the other molecules. It kept only paths on which the named etchant breaks the named bond, though a water may bind the centre too, and which leave the cluster's other bonds whole. So an attack by another of the molecules, on another bond or on a capping group may be faster. Most of that search ran on a quicker network that we taught to copy the potential, which then refined the lowest. All structures are closed shells, so no path by way of radicals, or of the solid's own electrons and holes, was searched.", "structures_and_vibrations": "B3LYP-D4 in PySCF, in a C-PCM continuum of water with SMD's radii (but at least 2 Å for metals), then converged the lowest candidates, followed each saddle downhill to both its ends by relaxations in short steps, and gave the vibrations, by differences of its forces. Its basis is def2-SVP on H to F, and def2-TZVP on heavier atoms without the main groups' f functions, with diffuse functions on N, chalcogens and halogens. Every structure, vibration and energy here is from DFT or beyond. ", "energies": "Final energies are single points by PySCF, in the def2-TZVPD basis with density fitting, in SMD's continuum of water at 25 °C, with SMD18's radii for Br and I and at least 2 Å for each metal. Elements past Kr have def2's scalar-relativistic core potentials, and there is no other relativity, no spin–orbit coupling and no counterpoise correction. The second continuum is C-PCM, with 1.2 times the van der Waals radii (1.32 Å for H, and at least 2.4 Å for metals) and no surface tensions. The values in a vacuum are on the same structures. There most ions with two or more negative charges don't bind their last electrons, which only the basis holds in. CCSD(T) is a composite estimate of its basis limit in a vacuum, with ωB97M-V's solvation energy added: Hartree–Fock in quadruple zeta, MP2's correlation extrapolated from triple and quadruple zeta (both by PySCF), and Psi4's DLPNO-CCSD(T) less its local MP2 in triple zeta, with its normal cut-offs, but for a tight one on pairs and looser ones on triples. The bases are jun-cc-pV(n+d)Z for H, B to F and Al to Cl, cc-pwCVnZ for the d block, and aug-cc-pwCVnZ less its highest diffuse shell for the heavier p block, with core potentials from Cu on. The d block's outer cores and the heavier p block's d shells are correlated, and other cores are frozen. On 14 small reactions of ours, the local approximation was 0.014 eV (0.6% of their mean size) from canonical CCSD(T) on average, and at most 0.04 eV (3%), and bound every complex a little too weakly.", "charges_and_bond_orders": "Charges, Wiberg's bond orders (both in intrinsic atomic orbitals) and frontier levels are ωB97M-V's in SMD. Atoms are numbered by their lines in that point's own structure, and angles are in degrees.", "free_energies": "A free energy adds to each method's energy the zero-point and thermal terms of a rigid rotor and harmonic oscillator, with Grimme's free-rotor entropy for soft modes, at 1 mol/L. Each state is the lowest arrangement that was found for it, with no symmetry number or entropy of conformers, so values are for one bond. Changes of conformer and of hydrogen bonds, the moves of protons away from an intermediate's centre or within the reactants' and products' complexes, and a metal's uptake of water are all taken to be fast.", "barriers_and_rates": "The barrier is the largest rise in free energy along the path, from the separate reactants, their complex, or any intermediate that is reached before that rise's top. B3LYP-D4, with estimated thermal terms, judges which minima off the path are so reached. But where such a minimum seemed deep enough to raise the barrier, and its way in lay within about 30 kJ/mol of that top, ωB97M-V at 25 °C settles it for all methods. Every method's barrier is along the path that is lowest by ωB97M-V, which needn't be its own lowest. Rates are Eyring's, with no tunnelling or recrossing. The continuum is that of pure water at 25 °C at every temperature, which is a rough stand-in for a hot or concentrated bath, and its own entropy is counted in the energy. Bringing molecules together costs a gas's entropy here, so a barrier from the separate reactants probably grows too fast with temperature, by roughly 15 kJ/mol in 100 K, and these rates give no reliable activation energy."}, "known_errors": "These calculations missed their check against measurements, in every method. On 31 measured rates of molecules in water, ωB97M-V's barriers are 13 kJ/mol (17%) off on average, which is over a hundredfold in rate. It orders 49 of 53 clearly different pairs of molecules' rates rightly, but its differences are about as far off as the measured ones are large. Against 19 etch rates of Si, Ge and their compounds, each taken as one site's barrier, it's 27 kJ/mol (30%) off, and orders only 16 of 21 clear pairs rightly, so it doesn't predict selectivities. Its 22 activation energies are 30 kJ/mol (51%) too low on average. No molecule tested an oxidation, fluoride's attack on Si, or any bond of Si or Ge but Si–O, and nothing tested HfO₂, ZrO₂, a low-k film or any III–V compound but AlN. For bonds of Ge, ωB97M-V rightly makes SiGe slower than Si in TMAH, but with a barrier 40 kJ/mol (46%) too high. That of Ge in H₂O₂ is 57 (83%) too high, which wrongly makes it slower than Si there, though it really etches far faster. In our own tests, three new searches in place of the one, with an earlier and less thorough way of following them up, moved 102 barriers by 4 kJ/mol (6%) on average, 13 of them by over 10, and by at most 26. Converging and vibrating the structures again in a triple-zeta basis on every atom moved 21 smaller cases' barriers by 1.2 kJ/mol (1.4%) on average, and by at most 4. The forces leave out the grid's response. Adding it, on a finer grid, moved 34 structures' free energies by 0.3 kJ/mol on average (0.4% of a typical barrier), and by at most 3.", "separate_reactants": {"about": "The zero of every level is the cluster alone at 1 mol/L, and the etchant together with its waters at 1 mol/L, each in the continuum. The etchant's waters are arranged as in a further search, for forms with fewer hydrogen bonds, whose softer vibrations lower the free energy. ", "cluster": {"centre": "Ge2", "centre's_charge": 1.02, "centre's_neighbours": [{"atoms": "Ge2–Si4", "group": "SiH₃, which leaves", "length_ang": 2.389, "bond_order": 0.96, "charge": 0.44}, {"atoms": "Ge2–O1", "group": "OH", "length_ang": 1.821, "bond_order": 0.75, "charge": -0.89, "hydrogen_bonds_accepted": 0, "angle_from_the_leaving_atom": 106}, {"atoms": "Ge2–O3", "group": "OH", "length_ang": 1.821, "bond_order": 0.75, "charge": -0.89, "hydrogen_bonds_accepted": 0, "angle_from_the_leaving_atom": 106}, {"atoms": "Ge2–H6", "group": "H", "length_ang": 1.54, "bond_order": 0.91, "charge": -0.11, "angle_from_the_leaving_atom": 122}], "highest_filled_eV": -10.414, "lowest_empty_eV": 0.973}, "etchant_with_its_waters": {"molecules": "H₂NO⁻ + 3 H₂O", "highest_filled_eV": -8.154, "imaginary_modes_counted_as_real_per_cm": ["20i"]}}, "mechanism": "associative: the centre takes a new group, and the bond breaks afterwards", "lowest_path_found": [{"point": "the reactants' complex", "molecules": "GeSiH₅O₂⁻ + H₃NO + 3 H₂O", "free_energy_at_25_C_kJ_per_mol": {"ωB97M-V": 8.6, "PBE0-D3(BJ)": 1.5, "r²SCAN-D4": -1.6, "LC-ωPBE-D3(BJ)": 9.3, "ωB97M-V in C-PCM": -2.0}, "energy_without_thermal_terms_by_ωB97M-V_kJ_per_mol": -65.9, "centre": "Ge2", "centre's_charge": 0.98, "centre's_neighbours": [{"atoms": "Ge2–Si4", "group": "SiH₃, which leaves", "length_ang": 2.402, "bond_order": 0.93, "charge": 0.37}, {"atoms": "Ge2–O1", "group": "O", "length_ang": 1.767, "bond_order": 0.9, "charge": -0.97, "hydrogen_bonds_accepted": 3, "angle_from_the_leaving_atom": 111}, {"atoms": "Ge2–O3", "group": "OH", "length_ang": 1.84, "bond_order": 0.7, "charge": -0.9, "hydrogen_bonds_accepted": 1, "angle_from_the_leaving_atom": 108}, {"atoms": "Ge2–H11", "group": "H", "length_ang": 1.548, "bond_order": 0.9, "charge": -0.13, "angle_from_the_leaving_atom": 116}]}, {"point": "saddle 1", "what": "Between the two ends of its descents, Ge2–O5 forms and H18 moves from O5 to O7.", "unstable_mode_per_cm": "722i", "that_mode_mostly_changes": ["O7–H18", "O5–H18"], "free_energy_at_25_C_kJ_per_mol": {"ωB97M-V": 28.0, "PBE0-D3(BJ)": 24.7, "r²SCAN-D4": 17.9, "LC-ωPBE-D3(BJ)": 31.4, "ωB97M-V in C-PCM": 24.0}, "energy_without_thermal_terms_by_ωB97M-V_kJ_per_mol": -39.5, "centre": "Ge2", "centre's_charge": 1.0, "centre's_neighbours": [{"atoms": "Ge2–Si4", "group": "SiH₃, which leaves", "length_ang": 2.387, "bond_order": 0.94, "charge": 0.41}, {"atoms": "Ge2–O1", "group": "OH", "length_ang": 1.846, "bond_order": 0.7, "charge": -0.91, "hydrogen_bonds_accepted": 0, "angle_from_the_leaving_atom": 109}, {"atoms": "Ge2–O3", "group": "OH", "length_ang": 1.819, "bond_order": 0.73, "charge": -0.89, "hydrogen_bonds_accepted": 1, "angle_from_the_leaving_atom": 113}, {"atoms": "Ge2–O5", "group": "OH(N)", "length_ang": 2.689, "bond_order": 0.11, "charge": -0.62, "hydrogen_bonds_accepted": 0, "angle_from_the_leaving_atom": 72}, {"atoms": "Ge2–H11", "group": "H", "length_ang": 1.538, "bond_order": 0.9, "charge": -0.12, "angle_from_the_leaving_atom": 122}], "other_changing_bonds": [{"atoms": "O5–H18", "length_ang": 1.193, "bond_order": 0.44}, {"atoms": "O7–H18", "length_ang": 1.226, "bond_order": 0.42}]}, {"point": "intermediate 1", "what": "an adduct", "molecules": "GeSiH₈NO₃⁻ + 3 H₂O", "free_energy_at_25_C_kJ_per_mol": {"ωB97M-V": 15.1, "PBE0-D3(BJ)": 19.1, "r²SCAN-D4": 11.8, "LC-ωPBE-D3(BJ)": 23.7, "ωB97M-V in C-PCM": 7.7}, "energy_without_thermal_terms_by_ωB97M-V_kJ_per_mol": -68.3, "centre": "Ge2", "centre's_charge": 1.01, "centre's_neighbours": [{"atoms": "Ge2–Si4", "group": "SiH₃, which leaves", "length_ang": 2.404, "bond_order": 0.92, "charge": 0.36}, {"atoms": "Ge2–O1", "group": "OH", "length_ang": 1.862, "bond_order": 0.65, "charge": -0.85, "hydrogen_bonds_accepted": 1, "angle_from_the_leaving_atom": 122}, {"atoms": "Ge2–O3", "group": "OH", "length_ang": 1.984, "bond_order": 0.49, "charge": -0.91, "hydrogen_bonds_accepted": 1, "angle_from_the_leaving_atom": 88}, {"atoms": "Ge2–O5", "group": "O(N)", "length_ang": 1.992, "bond_order": 0.48, "charge": -0.7, "hydrogen_bonds_accepted": 0, "angle_from_the_leaving_atom": 95}, {"atoms": "Ge2–H11", "group": "H", "length_ang": 1.549, "bond_order": 0.88, "charge": -0.15, "angle_from_the_leaving_atom": 124}]}, {"point": "saddle 2", "what": "Between the two ends of its descents, Ge2–Si4 breaks.", "unstable_mode_per_cm": "122i", "that_mode_mostly_changes": ["Ge2–Si4"], "free_energy_at_25_C_kJ_per_mol": {"ωB97M-V": 92.5, "PBE0-D3(BJ)": 93.4, "r²SCAN-D4": 90.9, "LC-ωPBE-D3(BJ)": 110.3, "ωB97M-V in C-PCM": 78.3}, "energy_without_thermal_terms_by_ωB97M-V_kJ_per_mol": 18.5, "centre": "Ge2", "centre's_charge": 1.4, "centre's_neighbours": [{"atoms": "Ge2–Si4", "group": "SiH₃, which leaves", "length_ang": 3.253, "bond_order": 0.22, "charge": -0.25}, {"atoms": "Ge2–O1", "group": "OH", "length_ang": 1.787, "bond_order": 0.78, "charge": -0.9, "hydrogen_bonds_accepted": 0, "angle_from_the_leaving_atom": 82}, {"atoms": "Ge2–O3", "group": "OH", "length_ang": 1.813, "bond_order": 0.71, "charge": -0.85, "hydrogen_bonds_accepted": 1, "angle_from_the_leaving_atom": 77}, {"atoms": "Ge2–O5", "group": "O(N)", "length_ang": 1.843, "bond_order": 0.66, "charge": -0.64, "hydrogen_bonds_accepted": 0, "angle_from_the_leaving_atom": 175}, {"atoms": "Ge2–H11", "group": "H", "length_ang": 1.524, "bond_order": 0.88, "charge": -0.1, "angle_from_the_leaving_atom": 81}]}, {"point": "intermediate 2", "what": "an intermediate with the bond broken and a new group on the centre", "molecules": "GeH₅NO₃ + SiH₃⁻ + 3 H₂O", "free_energy_at_25_C_kJ_per_mol": {"ωB97M-V": 74.6, "PBE0-D3(BJ)": 72.5, "r²SCAN-D4": 68.9, "LC-ωPBE-D3(BJ)": 90.9, "ωB97M-V in C-PCM": 63.1}, "energy_without_thermal_terms_by_ωB97M-V_kJ_per_mol": 4.0, "centre": "Ge2", "centre's_charge": 1.49, "centre's_neighbours": [{"atoms": "Ge2–Si4", "group": "SiH₃, which leaves", "length_ang": 4.518, "bond_order": 0, "charge": -0.28}, {"atoms": "Ge2–O1", "group": "OH", "length_ang": 1.778, "bond_order": 0.81, "charge": -0.9, "hydrogen_bonds_accepted": 0, "angle_from_the_leaving_atom": 79}, {"atoms": "Ge2–O3", "group": "OH", "length_ang": 1.789, "bond_order": 0.76, "charge": -0.85, "hydrogen_bonds_accepted": 1, "angle_from_the_leaving_atom": 39}, {"atoms": "Ge2–O5", "group": "O(N)", "length_ang": 1.817, "bond_order": 0.7, "charge": -0.63, "hydrogen_bonds_accepted": 0, "angle_from_the_leaving_atom": 141}, {"atoms": "Ge2–H11", "group": "H", "length_ang": 1.524, "bond_order": 0.89, "charge": -0.1, "angle_from_the_leaving_atom": 109}], "imaginary_modes_counted_as_real_per_cm": ["17i"]}, {"point": "saddle 3", "what": "Between the two ends of its descents, H12 moves from O3 to Si4.", "unstable_mode_per_cm": "1116i", "that_mode_mostly_changes": ["O3–H12", "Si4–H12"], "free_energy_at_25_C_kJ_per_mol": {"ωB97M-V": 87.1, "PBE0-D3(BJ)": 82.3, "r²SCAN-D4": 72.3, "LC-ωPBE-D3(BJ)": 100.2, "ωB97M-V in C-PCM": 76.8}, "energy_without_thermal_terms_by_ωB97M-V_kJ_per_mol": 23.0, "centre": "Ge2", "centre's_charge": 1.45, "centre's_neighbours": [{"atoms": "Ge2–Si4", "group": "SiH₃, which leaves", "length_ang": 4.194, "bond_order": 0, "charge": -0.02}, {"atoms": "Ge2–O1", "group": "OH", "length_ang": 1.795, "bond_order": 0.77, "charge": -0.91, "hydrogen_bonds_accepted": 0, "angle_from_the_leaving_atom": 74}, {"atoms": "Ge2–O3", "group": "OH", "length_ang": 1.76, "bond_order": 0.86, "charge": -0.93, "hydrogen_bonds_accepted": 1, "angle_from_the_leaving_atom": 40}, {"atoms": "Ge2–O5", "group": "O(N)", "length_ang": 1.834, "bond_order": 0.68, "charge": -0.63, "hydrogen_bonds_accepted": 0, "angle_from_the_leaving_atom": 138}, {"atoms": "Ge2–H11", "group": "H", "length_ang": 1.527, "bond_order": 0.89, "charge": -0.1, "angle_from_the_leaving_atom": 115}], "other_changing_bonds": [{"atoms": "O3–H12", "length_ang": 1.22, "bond_order": 0.41}, {"atoms": "Si4–H12", "length_ang": 1.857, "bond_order": 0.53}]}, {"point": "the products' complex", "molecules": "GeH₄NO₃⁻ + SiH₄ + 3 H₂O", "free_energy_at_25_C_kJ_per_mol": {"ωB97M-V": -14.6, "PBE0-D3(BJ)": -0.4, "r²SCAN-D4": -15.8, "LC-ωPBE-D3(BJ)": -4.0, "ωB97M-V in C-PCM": -17.0}, "energy_without_thermal_terms_by_ωB97M-V_kJ_per_mol": -80.1, "centre": "Ge2", "centre's_charge": 1.41, "centre's_neighbours": [{"atoms": "Ge2–Si4", "group": "SiH₄, which leaves", "length_ang": 4.172, "bond_order": 0, "charge": 0.57}, {"atoms": "Ge2–O1", "group": "OH", "length_ang": 1.812, "bond_order": 0.73, "charge": -0.91, "hydrogen_bonds_accepted": 0}, {"atoms": "Ge2–O3", "group": "O", "length_ang": 1.729, "bond_order": 0.99, "charge": -1.03, "hydrogen_bonds_accepted": 2}, {"atoms": "Ge2–O5", "group": "O(N)", "length_ang": 1.848, "bond_order": 0.65, "charge": -0.64, "hydrogen_bonds_accepted": 0}, {"atoms": "Ge2–H11", "group": "H", "length_ang": 1.531, "bond_order": 0.88, "charge": -0.12}]}], "barrier": {"at_25_C_kJ_per_mol": {"ωB97M-V": 92.5, "PBE0-D3(BJ)": 93.4, "r²SCAN-D4": 92.5, "LC-ωPBE-D3(BJ)": 110.3, "ωB97M-V in C-PCM": 80.3}, "range_over_the_methods_kJ_per_mol": 30.0, "that_range_as_percent_of_ωB97M-V's_barrier": 32, "by_ωB97M-V_it_runs": "from the separate reactants to saddle 2", "its_parts_by_ωB97M-V_kJ_per_mol": {"energy_in_a_vacuum": -68.6, "the_continuum": 87.1, "zero_point_energy": 14.1, "thermal_enthalpy": -4.3, "minus_T_times_entropy": 64.3}, "the_same_rise_by_the_structures'_B3LYP-D4_kJ_per_mol": 110.0}, "rates": [{"celsius": 25, "barrier_by_ωB97M-V_kJ_per_mol": 92.5, "log10_of_the_rate_per_second_with_1_mol_per_L_of_etchant": {"ωB97M-V": -3.4, "PBE0-D3(BJ)": -3.6, "r²SCAN-D4": -3.4, "LC-ωPBE-D3(BJ)": -6.5, "ωB97M-V in C-PCM": -1.3}, "log10_of_the_dilute_rate_constant_from_the_separate_reactants_by_ωB97M-V_L_per_mol_s": -3.4}, {"celsius": 80, "barrier_by_ωB97M-V_kJ_per_mol": 103.9, "log10_of_the_rate_per_second_with_1_mol_per_L_of_etchant": {"ωB97M-V": -2.5, "PBE0-D3(BJ)": -2.6, "r²SCAN-D4": -2.3, "LC-ωPBE-D3(BJ)": -5.1, "ωB97M-V in C-PCM": -0.4}}], "net_reaction": {"about": "That bond's reaction with the neutral reagent, between separate molecules in the continuum with no explicit water, each at 1 mol/L but for water, which is pure. Against eight measured equilibria, ωB97M-V's net reactions are 28 kJ/mol (109%) too favourable for the four in which HF replaces a borate's OH, and 6 (47%) off on average for the rest.", "smiles": "NO + [OH][GeH]([OH])[SiH3] >> N[O][GeH]([OH])[OH] + [SiH4]", "free_energy_at_25_C_kJ_per_mol": {"ωB97M-V": -30.0, "PBE0-D3(BJ)": -15.5, "r²SCAN-D4": -29.6, "LC-ωPBE-D3(BJ)": -21.6, "CCSD(T)": -27.5, "ωB97M-V in C-PCM": -30.6}, "energy_without_thermal_terms_by_ωB97M-V_kJ_per_mol": -24.3}, "other_saddles_or_held_points": {"about": "These are the structures' own B3LYP-D4 energies, with no thermal terms, above the reactants' complex. None is on the paths above.", "list": [{"between": ["the reactants' complex", "an adduct"], "is_a_saddle": true, "energy_kJ_per_mol": 100.0, "changing_bonds_ang": ["Ge–O 2.13", "Ge–O 2.45"]}, {"between": ["an adduct", "a side reaction's product"], "is_a_saddle": true, "energy_kJ_per_mol": 101.7, "changing_bonds_ang": ["O–Ge 2.48", "O–H 1.38", "N–H 1.16"]}, {"between": ["the products' complex", "an intermediate with the bond broken and a new group on the centre"], "is_a_saddle": true, "energy_kJ_per_mol": 115.7, "changing_bonds_ang": ["Si–H 1.87", "N–H 1.32"]}, {"between": ["the reactants' complex", "intermediate 2"], "is_a_saddle": true, "energy_kJ_per_mol": 126.2, "changing_bonds_ang": ["Ge–Si 3.19"]}, {"between": ["intermediate 2", "a side reaction's product"], "is_a_saddle": true, "energy_kJ_per_mol": 126.4, "changing_bonds_ang": ["Ge–Si 3.20"]}, {"between": ["an intermediate with the bond broken and a new group on the centre", "an adduct"], "is_a_saddle": true, "energy_kJ_per_mol": 133.3, "changing_bonds_ang": ["Ge–Si 3.19"]}, {"between": ["an intermediate with the bond broken and a new group on the centre", "an adduct"], "is_a_saddle": true, "energy_kJ_per_mol": 138.1, "changing_bonds_ang": ["Ge–Si 3.15", "Ge–O 2.23"]}]}, "starts_in_the_search": 8432, "series": ["Ge–SiH₃, with H or OH on the centre, in which what changes is the number of OH groups on the centre", "GeH(OH)₂–SiH₃ with each etchant"], "structures_ang": {"the separate cluster": ["O 0.679 1.794 0.522", "Ge 0.283 0.341 -0.503", "O 1.785 -0.688 -0.559", "Si -1.330 -0.910 0.736", "H 1.128 2.487 0.011", "H -0.002 0.835 -1.933", "H 2.411 -0.379 -1.233", "H -2.564 -0.099 0.873", "H -1.626 -2.170 0.012", "H -0.765 -1.211 2.075"], "the reactants' complex": ["O -0.893 0.254 -0.431", "Ge -0.274 -1.253 0.254", "O 0.994 -0.758 1.492", "Si 0.815 -2.569 -1.434", "O 1.035 2.017 -0.570", "N 2.083 1.472 0.231", "O -1.172 0.266 -3.053", "O -2.209 1.694 1.302", "O -0.449 0.815 3.312", "H 0.283 1.338 -0.517", "H -1.333 -1.984 1.113", "H 1.507 0.002 1.090", "H -0.163 -3.060 -2.440", "H 1.831 -1.730 -2.121", "H 1.498 -3.742 -0.827", "H 2.886 1.340 -0.392", "H 2.354 2.211 0.887", "H -1.089 0.241 -2.048", "H -1.851 -0.391 -3.261", "H -3.099 1.322 1.382", "H -1.742 1.121 0.604", "H -1.117 1.166 2.680", "H 0.104 0.227 2.748"], "saddle 1": ["O 1.550 -1.610 2.580", "Ge 0.605 -1.131 1.069", "O -0.198 0.380 1.686", "Si -0.947 -2.862 0.528", "O -0.558 -0.474 -1.265", "N 0.374 0.235 -2.077", "O -1.974 1.125 -0.136", "O 0.614 2.894 -1.494", "O 1.370 2.621 1.192", "H 0.971 -1.943 3.283", "H 1.796 -0.793 0.158", "H -0.944 0.676 1.078", "H -0.472 -3.611 -0.662", "H -2.286 -2.282 0.264", "H -1.062 -3.815 1.666", "H 1.294 -0.181 -1.892", "H 0.849 1.820 1.436", "H -1.288 0.329 -0.767", "H 0.164 -0.002 -3.053", "H 1.333 3.224 -2.052", "H 0.512 1.919 -1.748", "H -2.846 0.717 -0.040", "H 1.139 2.765 0.246"], "intermediate 1": ["O -0.251 -0.152 1.831", "Ge 1.281 -0.221 0.777", "O 1.362 1.758 0.903", "Si 1.210 0.026 -1.613", "O 1.163 -2.210 0.760", "N 0.050 -2.732 0.029", "O -0.588 3.216 -0.149", "O -2.278 1.075 0.494", "O -2.121 -1.291 -1.071", "H -0.520 -1.059 2.047", "H 2.586 -0.409 1.590", "H 1.510 2.044 1.817", "H 2.476 0.690 -2.033", "H 0.089 0.892 -2.059", "H 1.126 -1.268 -2.339", "H -0.409 -3.406 0.651", "H 0.441 -3.298 -0.732", "H 0.175 2.688 0.238", "H -1.588 0.632 1.051", "H -1.329 -1.727 -0.656", "H -1.804 1.868 0.157", "H -0.374 3.314 -1.088", "H -2.208 -0.432 -0.605"], "saddle 2": ["O 1.303 0.466 -1.423", "Ge -0.418 0.922 -1.277", "O -1.354 0.045 0.006", "Si -0.829 -2.038 -2.564", "O -0.334 2.587 -0.492", "N 0.404 2.655 0.737", "O 1.996 -1.390 0.454", "O 1.302 0.484 2.284", "O -1.389 -0.151 2.742", "H 1.559 -0.261 -0.798", "H -1.089 1.326 -2.585", "H -1.483 -0.840 -0.406", "H -0.371 -1.602 -3.951", "H 0.239 -3.097 -2.319", "H -1.950 -2.973 -3.007", "H 1.174 3.307 0.554", "H -0.217 3.144 1.390", "H 1.303 -2.068 0.457", "H 0.438 0.175 2.634", "H 1.749 -0.764 1.188", "H 1.032 1.227 1.675", "H -1.432 -0.086 1.757", "H -1.634 -1.067 2.943"], "intermediate 2": ["O 1.510 1.181 -1.546", "Ge -0.167 1.692 -1.254", "O -1.132 0.329 -0.614", "Si -0.691 -2.772 -1.710", "O -0.201 2.986 0.021", "N 0.493 2.679 1.241", "O 1.943 -1.100 -0.152", "O 1.071 0.078 2.157", "O -1.701 -0.370 1.982", "H 1.742 0.354 -1.041", "H -0.767 2.381 -2.474", "H -0.845 -0.578 -0.957", "H -1.289 -2.766 -3.112", "H 0.353 -3.858 -1.948", "H -1.742 -3.651 -1.043", "H 1.294 3.319 1.262", "H -0.139 3.003 1.980", "H 1.146 -1.546 -0.526", "H 0.147 -0.242 2.254", "H 1.639 -0.747 0.725", "H 0.938 0.992 1.788", "H -1.563 -0.090 1.044", "H -2.040 -1.276 1.920"], "saddle 3": ["O 1.329 0.808 -1.942", "Ge -0.024 1.804 -1.308", "O -1.257 0.782 -0.580", "Si -1.538 -2.093 -1.637", "O 0.640 2.912 -0.007", "N 1.302 2.234 1.077", "O -1.191 0.160 2.016", "O 0.416 -2.020 1.554", "O 2.317 -0.312 0.400", "H 1.716 0.254 -1.219", "H -0.478 2.762 -2.408", "H -1.366 -0.344 -1.038", "H -0.958 -2.428 -2.995", "H -0.842 -3.144 -0.787", "H -2.911 -2.719 -1.754", "H 2.070 2.860 1.333", "H 0.645 2.258 1.864", "H -2.103 -0.060 2.259", "H -0.208 -1.284 1.777", "H -1.239 0.448 1.060", "H -0.008 -2.472 0.804", "H 1.692 -0.968 0.787", "H 1.997 0.563 0.745"], "the products' complex": ["O 1.409 0.248 -1.471", "Ge 0.621 1.389 -0.304", "O -0.784 0.700 0.432", "Si -2.352 0.122 -2.942", "O 1.896 1.728 0.990", "N 2.227 0.569 1.778", "O -0.852 0.697 3.079", "O -0.946 -1.903 0.419", "O 1.850 -1.887 0.414", "H 1.602 -0.602 -1.019", "H 0.500 2.736 -1.019", "H -1.387 1.246 -2.990", "H -2.967 -0.054 -4.283", "H -1.649 -1.126 -2.559", "H -3.416 0.419 -1.953", "H 3.211 0.705 2.030", "H 1.696 0.663 2.651", "H -0.808 0.703 2.074", "H -0.910 -0.889 0.383", "H -0.580 -0.197 3.329", "H -1.244 -2.174 -0.461", "H 0.874 -2.016 0.453", "H 2.008 -1.078 0.971"]}, "run_times": ["search by a learned potential (OrbMol-v2) plus a model of solvation, 2 runs (13 to 23 atoms): 217 to 1,302 s each on 16 vCPUs (AMD EPYC, Intel Xeon).", "convergence of saddles, with the descents to their ends, by B3LYP-D4 in C-PCM water, in PySCF, 10 runs (23 atoms): 409 to 1,090 s each on 8 vCPUs (AMD EPYC, Intel Xeon).", "relaxation of the lowest candidates by B3LYP-D4 in C-PCM water, in PySCF, 5 runs (23 atoms): 80 to 647 s each on 8 vCPUs (AMD EPYC, Intel Xeon).", "vibrations by B3LYP-D4 in C-PCM water, in PySCF, 7 runs (23 atoms): 609 to 1,209 s each on 16 vCPUs (AMD EPYC, Intel Xeon).", "def2-TZVPD single points in PySCF, in four functionals in SMD water, and in ωB97M-V also in C-PCM and a vacuum, 14 runs (5 to 23 atoms): 28 to 938 s each on 4 vCPUs (AMD EPYC, Intel Xeon).", "search by a learned potential (OrbMol-v2) plus a model of solvation, 4 runs (5 to 10 atoms): 16 to 291 s each on 4 vCPUs (AMD EPYC).", "relaxation of the lowest candidates by B3LYP-D4 in C-PCM water, in PySCF, 5 runs (5 to 13 atoms): 15 to 147 s each on 4 vCPUs (AMD EPYC).", "vibrations by B3LYP-D4 in C-PCM water, in PySCF, 5 runs (5 to 13 atoms): 13 to 183 s each on 4 vCPUs (AMD EPYC, Intel Xeon)."]}